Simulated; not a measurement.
{"material": "amorphous Sn₄₄In₂₁Ga₁₈Al₁₇ oxide", "nominal_atomic_percent": {"Al": 6.25, "Ga": 6.62, "In": 7.72, "O": 63.24, "Sn": 16.18}, "how_its_cells_were_made": "The learned potential PET-MAD-S 1.6 cooled 6 melts of about 99 atoms (starting temperature 3100 to 3900 K) at 69 to 87 K/ps, with its pressure corrected to DFT's, to 45% of their starting temperature, and then to 300 K in a few ps. VASP, in r²SCAN+rVV10 without spin, then relaxed each glass's atoms and volume at 0 K. Springs kept the hot anions from pairing. So fast a quench leaves more disorder than a real glass has, and the composition may really crystallise or unmix.", "cells": 6, "density": {"method": "The volume that VASP's r²SCAN+rVV10 gave after the learned potential's quench.", "known_error": "It was 4% from the measured density (root mean square) in 45 oxide glasses and dense films.", "g_per_cm3": 5.92}, "thermal_conductivity": {"method": "Calculated by the harmonic theory of Allen and Feldman, in r²SCAN+rVV10 without spin, by our plane-wave PAW DFT code. That relaxed each cell's atoms again at its volume, to 0.003 eV/Å, and found its force constants by perturbation theory, at 500 eV and Γ. They were interpolated to 4×4×4 wavevectors, with the long-ranged forces of the Born charges. A mode's diffusivity sums its couplings to the others by the heat flux, and we gave that sum's delta function a Gaussian's standard deviation of 1.1 to 1.2 meV, which is four spacings of the lower half of the modes. The modes have Bose–Einstein statistics, and the structure is frozen at every temperature. Anharmonicity, the long free paths of sound waves, any electrons' heat and a film's interfaces are left out.", "known_error": "It usually reads low, and it failed its check on films. For about 55 bulk oxide glasses at room temperature, it gave a median 0.8 of the measured value, and 0.65 to 1.1 for eight in ten. About a quarter of those were measured as diffusivities, which we multiplied by our own heat capacities. For 19 oxide and nitride films the median was 0.8 too, but that range was 0.5 to 1.6, and it predicted the changes between one laboratory's films no better than assuming none. In–Zn and In–Ga–Zn oxides read 0.45 to 0.75, and no oxide of Hf or Zr could be checked. Other temperatures are nearly unchecked, and the cold values can be much lower still, as Si₃N₄'s was at 100 K.", "numerical_tests": "In tests on three to fourteen oxide cells each, other k-points, a higher cutoff or HSE06 moved the value at 300 K by under 2%. Twice the atoms moved Al₂O₃'s by 2%, and SiO₂'s by −1 ± 8%. VASP's force constants, with our own sum, agreed within 3% in two cells.", "at_300_k_w_per_m_k": 0.79, "its_standard_error_over_the_cells": 0.02, "by_cell_at_300_k_w_per_m_k": {"1": 0.73, "2": 0.86, "3": 0.738, "4": 0.781, "5": 0.824, "6": 0.809}, "thermal_diffusivity_at_300_k_mm2_per_s": 0.321, "by_temperature_w_per_m_k": {"100 K": 0.418, "150 K": 0.564, "200 K": 0.666, "250 K": 0.739, "300 K": 0.79, "400 K": 0.855, "500 K": 0.891, "600 K": 0.912}}, "minimum_thermal_conductivity": {"method": "Cahill and Pohl's formula, for comparison, with the speeds of sound from Voigt's averages of VASP's r²SCAN+rVV10 elastic constants. For those a learned potential proposed how the ions follow a strain.", "known_error": "For about 75 oxides and nitrides, the value at 300 K was a median 1.0 times the measured one, and 0.7 to 1.6 for eight in ten. Such cells' Young's moduli average about a fifth under the measured ones, so the speeds are probably a tenth low.", "longitudinal_and_transverse_speeds_km_per_s": [5.53, 2.91], "at_300_k_w_per_m_k": 1.0, "at_high_temperature_w_per_m_k": 1.2}, "thermodynamics": {"method": "Our harmonic sums over the same r²SCAN+rVV10 modes of our DFT code, at constant volume.", "known_error": "They weren't checked against measurements. They leave out anharmonicity, expansion, the glass transition and the configurational entropy.", "heat_capacity_j_per_g_k": {"100 K": 0.167, "150 K": 0.254, "200 K": 0.323, "250 K": 0.376, "300 K": 0.415, "400 K": 0.466, "500 K": 0.495, "600 K": 0.513}, "vibrational_entropy_at_300_k_j_per_k_and_mole_of_atoms": 19.0, "zero_point_energy_mev_per_atom": 71.1}, "vibrations": {"method": "Our sums over the same harmonic r²SCAN+rVV10 modes and Allen–Feldman diffusivities of our DFT code, with the cells pooled. A participation ratio is 1 where all atoms share a mode's energy equally.", "known_error": "They weren't checked against measurements. In four cells of various glasses, VASP's wavenumbers agreed within about 5 cm⁻¹ (root mean square). So small a cell describes the lowest band poorly, and overstates a localised mode's participation ratio.", "columns": ["per cent of the modes", "their mean diffusivity in mm²/s", "per cent of the conductivity at 300 K", "their mean participation ratio at Γ", "per cent of the infrared intensity at Γ, by the Born charges of every cell"], "by_wavenumber_per_cm": {"0 to 50": [1.2, 1.067, 5.4, 0.15, 0.2], "50 to 100": [6.8, 0.527, 14.9, 0.25, 1.0], "100 to 150": [9.5, 0.439, 17.0, 0.3, 1.9], "150 to 200": [9.0, 0.397, 14.1, 0.36, 3.4], "200 to 250": [8.9, 0.323, 11.0, 0.39, 6.2], "250 to 300": [7.6, 0.273, 7.6, 0.39, 7.1], "300 to 350": [6.7, 0.235, 5.4, 0.36, 7.3], "350 to 400": [6.1, 0.205, 4.0, 0.31, 7.3], "400 to 450": [6.3, 0.218, 4.1, 0.29, 8.7], "450 to 500": [6.1, 0.232, 3.9, 0.28, 10.1], "500 to 550": [5.9, 0.231, 3.5, 0.27, 12.3], "550 to 600": [5.5, 0.23, 3.0, 0.26, 8.7], "600 to 650": [5.1, 0.22, 2.3, 0.23, 7.5], "650 to 700": [5.0, 0.196, 1.8, 0.19, 6.1], "700 to 750": [4.2, 0.147, 1.0, 0.15, 4.6], "750 to 800": [2.8, 0.109, 0.5, 0.09, 2.9], "800 to 850": [2.3, 0.111, 0.3, 0.07, 3.3], "850 to 900": [0.7, 0.04, 0.0, 0.04, 1.0], "900 to 950": [0.3, 0.017, 0.0, 0.03, 0.6]}}, "dielectric_response": {"method": "Perturbation theory in r²SCAN+rVV10 by our DFT code, on a shifted 2×2×2 mesh, with the ions' part from the harmonic modes at Γ. One soft mode can dominate that part in a cell, so these are medians over every cell.", "known_error": "These weren't themselves checked against measurements. In 356 oxide cells both constants were a median 2% above those of a method in VASP, whose static constant erred by about 25% against measured oxides. That one was 1.6 to 1.8 times too high for five of nine films with much La or Zr, and only 0.4 to 0.6 of the four highest measured constants, those of Nb₂O₅, SrTa₂O₆, LaLuO₃ and a bismuth borate.", "electronic_dielectric_constant": 3.91, "static_dielectric_constant": 13.3, "mean_born_charges_e": {"Al": 2.91, "Ga": 3.05, "In": 3.29, "O": -2.03, "Sn": 4.01}}, "run_times": ["r²SCAN+rVV10 relaxation, perturbation theory with a field and Allen–Feldman sums in our DFT code, 6 runs (98 to 103 atoms): 496 to 795 s each on 16 vCPUs (AMD EPYC)."]}